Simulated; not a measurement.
{"series": "ZrO2 with n Sc on cation sites and n Ta on cation sites, in a cell of 32 formula units, stress-free", "what_changes": "the number n", "about": "These values are gathered from the members' own records, and the series may have further members that aren't given here. A pair of members is compared in the methods that have both. The methods disagree on it if two put it in opposite orders, each by more than any stated margin, and it's otherwise too close to tell if one is within that margin. Signs are counted likewise. A percentage is null where the mean size is within the margin. Agreement between methods doesn't show that they're right.", "quantities": [{"quantity": "the monoclinic (P2₁/c) phase's energy over the polar phase's, in meV per formula unit", "methods_and_checks": ["DFT, from structures that the learned potential PET-MAD proposed. Each semilocal functional has its own relaxations, and any other method is a single point on those of r²SCAN+rVV10. The nearest checks against measurements follow, for r²SCAN+rVV10. The tetragonal phase's energy over the monoclinic's at 0 K, against the heats of that change in hot HfO2 and ZrO2: 28% too high on 2 values (mark 30%); the change is 98% off. This missed our marks. Whether the dopants with which one lab found a high remanent polarisation (Y, La, Sr, Ba, Nd, Sm and Er) favour polar over monoclinic HfO2, at 6.25%, more than those with a low one (Al, Ga, In, Mg, Co and Ni): 42 of 42 pairs go the right way. This met our marks. The order within either group wasn't tested. Which way HfO2's phases move with more Y, Sr, Ba, Mg or Ce, against experiment: 5 of 6 go the right way. This met our marks. The wrong one is Mg's."], "members": [{"member": "n = 0 (Zr32O64)", "r²SCAN+rVV10": -34.2, "r²SCAN": -50.4, "PBEsol": -52.7, "LDA": -39.5, "HSE06": -62.7, "RPA@r²SCAN": -39.3}, {"member": "n = 1 (Zr30ScTaO64)", "r²SCAN+rVV10": -35.2, "r²SCAN": -51.3, "PBEsol": -53.6, "LDA": -40.6, "HSE06": -63.5}, {"member": "n = 2 (Zr28Sc2Ta2O64)", "r²SCAN+rVV10": -35.4, "r²SCAN": -51.3, "PBEsol": -53.8, "LDA": -41.0, "HSE06": -62.8}, {"member": "n = 4 (Zr24Sc4Ta4O64)", "r²SCAN+rVV10": -36.3, "r²SCAN": -51.7, "PBEsol": -54.5, "LDA": -42.4, "HSE06": -62.7}], "agreement": {"margin": 2.0, "all methods": {"on_each_member's_sign": {"agree": 4, "disagree": 0}, "on_each_pair's_order": {"agree": 0, "disagree": 0, "too_close_to_tell": 6}}, "r²SCAN against r²SCAN+rVV10": {"on_each_member's_sign": {"agree": 4, "disagree": 0}, "on_each_pair's_order": {"agree": 0, "disagree": 0, "too_close_to_tell": 6}, "mean_difference": -15.9, "mean_absolute_difference_as_percent_of_the_mean_size": 45.1, "mean_absolute_difference_in_changes_between_members_as_percent_of_their_mean_size": null}, "PBEsol against r²SCAN+rVV10": {"on_each_member's_sign": {"agree": 4, "disagree": 0}, "on_each_pair's_order": {"agree": 0, "disagree": 0, "too_close_to_tell": 6}, "mean_difference": -18.4, "mean_absolute_difference_as_percent_of_the_mean_size": 52.1, "mean_absolute_difference_in_changes_between_members_as_percent_of_their_mean_size": null}, "LDA against r²SCAN+rVV10": {"on_each_member's_sign": {"agree": 4, "disagree": 0}, "on_each_pair's_order": {"agree": 1, "disagree": 0, "too_close_to_tell": 5}, "mean_difference": -5.6, "mean_absolute_difference_as_percent_of_the_mean_size": 15.9, "mean_absolute_difference_in_changes_between_members_as_percent_of_their_mean_size": null}, "HSE06 against r²SCAN+rVV10": {"on_each_member's_sign": {"agree": 4, "disagree": 0}, "on_each_pair's_order": {"agree": 0, "disagree": 0, "too_close_to_tell": 6}, "mean_difference": -27.6, "mean_absolute_difference_as_percent_of_the_mean_size": 78.4, "mean_absolute_difference_in_changes_between_members_as_percent_of_their_mean_size": null}}}, {"quantity": "the tetragonal (P4₂/nmc) phase's energy over the polar phase's, in meV per formula unit", "methods_and_checks": ["DFT, from structures that the learned potential PET-MAD proposed. Each semilocal functional has its own relaxations, and any other method is a single point on those of r²SCAN+rVV10. The nearest checks against measurements follow, for r²SCAN+rVV10. The tetragonal phase's energy over the monoclinic's at 0 K, against the heats of that change in hot HfO2 and ZrO2: 28% too high on 2 values (mark 30%); the change is 98% off. This missed our marks. Whether the dopants with which one lab found a high remanent polarisation (Y, La, Sr, Ba, Nd, Sm and Er) favour polar over monoclinic HfO2, at 6.25%, more than those with a low one (Al, Ga, In, Mg, Co and Ni): 42 of 42 pairs go the right way. This met our marks. The order within either group wasn't tested. Which way HfO2's phases move with more Y, Sr, Ba, Mg or Ce, against experiment: 5 of 6 go the right way. This met our marks. The wrong one is Mg's."], "members": [{"member": "n = 0 (Zr32O64)", "r²SCAN+rVV10": 26.8, "r²SCAN": 30.4, "PBEsol": 26.0, "LDA": 10.1, "HSE06": 31.7, "RPA@r²SCAN": 24.3}, {"member": "n = 1 (Zr30ScTaO64)", "r²SCAN+rVV10": 29.5, "r²SCAN": 32.4, "PBEsol": 28.9, "LDA": 14.4, "HSE06": 33.9}, {"member": "n = 2 (Zr28Sc2Ta2O64)", "r²SCAN+rVV10": 33.3, "r²SCAN": 35.0, "PBEsol": 32.7, "LDA": 20.9, "HSE06": 36.4}, {"member": "n = 4 (Zr24Sc4Ta4O64)", "note": "Its own record lists a doubt. In r²SCAN, the tetragonal phase distorted past our own limits for counting it as that phase.", "r²SCAN+rVV10": 34.5, "PBEsol": 34.9, "LDA": 26.6, "HSE06": 35.4}], "agreement": {"margin": 2.0, "all methods": {"on_each_member's_sign": {"agree": 4, "disagree": 0}, "on_each_pair's_order": {"agree": 3, "disagree": 0, "too_close_to_tell": 3}}, "PBEsol against r²SCAN+rVV10": {"on_each_member's_sign": {"agree": 4, "disagree": 0}, "on_each_pair's_order": {"agree": 5, "disagree": 0, "too_close_to_tell": 1}, "mean_difference": -0.4, "mean_absolute_difference_as_percent_of_the_mean_size": 1.9, "mean_absolute_difference_in_changes_between_members_as_percent_of_their_mean_size": 13.4}, "LDA against r²SCAN+rVV10": {"on_each_member's_sign": {"agree": 4, "disagree": 0}, "on_each_pair's_order": {"agree": 5, "disagree": 0, "too_close_to_tell": 1}, "mean_difference": -13.0, "mean_absolute_difference_as_percent_of_the_mean_size": 42.0, "mean_absolute_difference_in_changes_between_members_as_percent_of_their_mean_size": 108.2}, "HSE06 against r²SCAN+rVV10": {"on_each_member's_sign": {"agree": 4, "disagree": 0}, "on_each_pair's_order": {"agree": 4, "disagree": 0, "too_close_to_tell": 2}, "mean_difference": 3.32, "mean_absolute_difference_as_percent_of_the_mean_size": 10.7, "mean_absolute_difference_in_changes_between_members_as_percent_of_their_mean_size": 49.4}, "r²SCAN against r²SCAN+rVV10": {"on_each_member's_sign": {"agree": 3, "disagree": 0}, "on_each_pair's_order": {"agree": 2, "disagree": 0, "too_close_to_tell": 1}, "mean_difference": 2.73, "mean_absolute_difference_as_percent_of_the_mean_size": 9.2, "mean_absolute_difference_in_changes_between_members_as_percent_of_their_mean_size": 29.2}}}, {"quantity": "the polar phase's gap, in eV", "methods_and_checks": ["DFT, from structures that the learned potential PET-MAD proposed. Each semilocal functional has its own relaxations, and any other method is a single point on those of r²SCAN+rVV10. The gap counts a defect's level. The nearest checks against measurements follow. The HSE06 gap, against a film of Hf0.5Zr0.5O2: 6% too high on 1 value (mark 10%). This met our marks."], "members": [{"member": "n = 0 (Zr32O64)", "r²SCAN+rVV10": 4.4, "r²SCAN": 4.4, "PBEsol": 3.87, "LDA": 3.9, "HSE06": 5.52, "G₀W₀@r²SCAN": 5.76}, {"member": "n = 1 (Zr30ScTaO64)", "r²SCAN+rVV10": 4.14, "r²SCAN": 4.15, "PBEsol": 3.63, "LDA": 3.63, "HSE06": 5.25}, {"member": "n = 2 (Zr28Sc2Ta2O64)", "r²SCAN+rVV10": 4.15, "r²SCAN": 4.17, "PBEsol": 3.65, "LDA": 3.64, "HSE06": 5.27}, {"member": "n = 4 (Zr24Sc4Ta4O64)", "r²SCAN+rVV10": 4.05, "r²SCAN": 4.07, "PBEsol": 3.55, "LDA": 3.54, "HSE06": 5.16}], "agreement": {"margin": 0.03, "all methods": {"on_each_member's_sign": {"agree": 4, "disagree": 0}, "on_each_pair's_order": {"agree": 5, "disagree": 0, "too_close_to_tell": 1}}, "r²SCAN against r²SCAN+rVV10": {"on_each_member's_sign": {"agree": 4, "disagree": 0}, "on_each_pair's_order": {"agree": 5, "disagree": 0, "too_close_to_tell": 1}, "mean_difference": 0.0125, "mean_absolute_difference_as_percent_of_the_mean_size": 0.3, "mean_absolute_difference_in_changes_between_members_as_percent_of_their_mean_size": 6.6}, "PBEsol against r²SCAN+rVV10": {"on_each_member's_sign": {"agree": 4, "disagree": 0}, "on_each_pair's_order": {"agree": 5, "disagree": 0, "too_close_to_tell": 1}, "mean_difference": -0.51, "mean_absolute_difference_as_percent_of_the_mean_size": 12.2, "mean_absolute_difference_in_changes_between_members_as_percent_of_their_mean_size": 9.4}, "LDA against r²SCAN+rVV10": {"on_each_member's_sign": {"agree": 4, "disagree": 0}, "on_each_pair's_order": {"agree": 5, "disagree": 0, "too_close_to_tell": 1}, "mean_difference": -0.508, "mean_absolute_difference_as_percent_of_the_mean_size": 12.1, "mean_absolute_difference_in_changes_between_members_as_percent_of_their_mean_size": 2.8}, "HSE06 against r²SCAN+rVV10": {"on_each_member's_sign": {"agree": 4, "disagree": 0}, "on_each_pair's_order": {"agree": 5, "disagree": 0, "too_close_to_tell": 1}, "mean_difference": 1.11, "mean_absolute_difference_as_percent_of_the_mean_size": 26.6, "mean_absolute_difference_in_changes_between_members_as_percent_of_their_mean_size": 3.8}}}, {"quantity": "the barrier to uniform reversal by the tetragonal structure, in meV per formula unit", "methods_and_checks": ["DFT, from structures that the learned potential PET-MAD proposed. Each semilocal functional has its own relaxations, and any other method is a single point on those of r²SCAN+rVV10. A barrier is its top over the starting state, so it leaves out the larger climb from any lower structure on the way. Barriers have no measured values. The nearest checks against measurements follow, for r²SCAN+rVV10. The steepest slope of a uniform reversal's energy against its polarisation, on the route where it's least, against the coercive fields along c of (111) HfO2 films with Ce, Y or Zr: 7.7 times as large on 5 values (mark 50%). This missed our marks. Films switch by nuclei and moving walls."], "members": [{"member": "n = 0 (Zr32O64)", "r²SCAN+rVV10": 42.2, "r²SCAN": 40.8, "PBEsol": 41.5, "LDA": 39.0, "HSE06": 41.1, "RPA@r²SCAN": 45.6}, {"member": "n = 1 (Zr30ScTaO64)", "r²SCAN+rVV10": 43.0, "r²SCAN": 41.4, "PBEsol": 42.4, "LDA": 40.4, "HSE06": 41.7}, {"member": "n = 2 (Zr28Sc2Ta2O64)", "r²SCAN+rVV10": 45.7, "r²SCAN": 44.2, "PBEsol": 45.2, "LDA": 42.4, "HSE06": 44.6}, {"member": "n = 4 (Zr24Sc4Ta4O64)", "r²SCAN+rVV10": 51.9, "r²SCAN": 48.4, "PBEsol": 51.0, "LDA": 49.6, "HSE06": 50.5}], "agreement": {"margin": 2.0, "all methods": {"on_each_member's_sign": {"agree": 4, "disagree": 0}, "on_each_pair's_order": {"agree": 4, "disagree": 0, "too_close_to_tell": 2}}, "r²SCAN against r²SCAN+rVV10": {"on_each_member's_sign": {"agree": 4, "disagree": 0}, "on_each_pair's_order": {"agree": 5, "disagree": 0, "too_close_to_tell": 1}, "mean_difference": -2.0, "mean_absolute_difference_as_percent_of_the_mean_size": 4.4, "mean_absolute_difference_in_changes_between_members_as_percent_of_their_mean_size": 20.1}, "PBEsol against r²SCAN+rVV10": {"on_each_member's_sign": {"agree": 4, "disagree": 0}, "on_each_pair's_order": {"agree": 5, "disagree": 0, "too_close_to_tell": 1}, "mean_difference": -0.675, "mean_absolute_difference_as_percent_of_the_mean_size": 1.5, "mean_absolute_difference_in_changes_between_members_as_percent_of_their_mean_size": 4.1}, "LDA against r²SCAN+rVV10": {"on_each_member's_sign": {"agree": 4, "disagree": 0}, "on_each_pair's_order": {"agree": 4, "disagree": 0, "too_close_to_tell": 2}, "mean_difference": -2.85, "mean_absolute_difference_as_percent_of_the_mean_size": 6.2, "mean_absolute_difference_in_changes_between_members_as_percent_of_their_mean_size": 11.3}, "HSE06 against r²SCAN+rVV10": {"on_each_member's_sign": {"agree": 4, "disagree": 0}, "on_each_pair's_order": {"agree": 5, "disagree": 0, "too_close_to_tell": 1}, "mean_difference": -1.22, "mean_absolute_difference_as_percent_of_the_mean_size": 2.7, "mean_absolute_difference_in_changes_between_members_as_percent_of_their_mean_size": 3.5}}}, {"quantity": "the barrier to uniform reversal across the cation planes, in meV per formula unit", "methods_and_checks": ["DFT, from structures that the learned potential PET-MAD proposed. Each semilocal functional has its own relaxations, and any other method is a single point on those of r²SCAN+rVV10. A barrier is its top over the starting state, so it leaves out the larger climb from any lower structure on the way. Barriers have no measured values. The nearest checks against measurements follow, for r²SCAN+rVV10. The steepest slope of a uniform reversal's energy against its polarisation, on the route where it's least, against the coercive fields along c of (111) HfO2 films with Ce, Y or Zr: 7.7 times as large on 5 values (mark 50%). This missed our marks. Films switch by nuclei and moving walls."], "members": [{"member": "n = 0 (Zr32O64)", "r²SCAN+rVV10": 129.1, "r²SCAN": 142.4, "PBEsol": 134.8, "LDA": 130.7, "HSE06": 163.8, "RPA@r²SCAN": 144.0}, {"member": "n = 1 (Zr30ScTaO64)", "r²SCAN+rVV10": 129.9, "r²SCAN": 142.7, "PBEsol": 135.2, "LDA": 131.4, "HSE06": 163.8}, {"member": "n = 2 (Zr28Sc2Ta2O64)", "r²SCAN+rVV10": 126.5, "r²SCAN": 138.5, "PBEsol": 131.0, "LDA": 128.0, "HSE06": 159.2}, {"member": "n = 4 (Zr24Sc4Ta4O64)", "r²SCAN+rVV10": 127.3, "r²SCAN": 138.5, "PBEsol": 129.7, "LDA": 126.9, "HSE06": 158.0}], "agreement": {"margin": 2.0, "all methods": {"on_each_member's_sign": {"agree": 4, "disagree": 0}, "on_each_pair's_order": {"agree": 3, "disagree": 0, "too_close_to_tell": 3}}, "r²SCAN against r²SCAN+rVV10": {"on_each_member's_sign": {"agree": 4, "disagree": 0}, "on_each_pair's_order": {"agree": 3, "disagree": 0, "too_close_to_tell": 3}, "mean_difference": 12.3, "mean_absolute_difference_as_percent_of_the_mean_size": 9.6, "mean_absolute_difference_in_changes_between_members_as_percent_of_their_mean_size": 59.2}, "PBEsol against r²SCAN+rVV10": {"on_each_member's_sign": {"agree": 4, "disagree": 0}, "on_each_pair's_order": {"agree": 3, "disagree": 0, "too_close_to_tell": 3}, "mean_difference": 4.47, "mean_absolute_difference_as_percent_of_the_mean_size": 3.5, "mean_absolute_difference_in_changes_between_members_as_percent_of_their_mean_size": 89.2}, "LDA against r²SCAN+rVV10": {"on_each_member's_sign": {"agree": 4, "disagree": 0}, "on_each_pair's_order": {"agree": 3, "disagree": 0, "too_close_to_tell": 3}, "mean_difference": 1.05, "mean_absolute_difference_as_percent_of_the_mean_size": 1.0, "mean_absolute_difference_in_changes_between_members_as_percent_of_their_mean_size": 50.0}, "HSE06 against r²SCAN+rVV10": {"on_each_member's_sign": {"agree": 4, "disagree": 0}, "on_each_pair's_order": {"agree": 3, "disagree": 0, "too_close_to_tell": 3}, "mean_difference": 33.0, "mean_absolute_difference_as_percent_of_the_mean_size": 25.7, "mean_absolute_difference_in_changes_between_members_as_percent_of_their_mean_size": 110.0}}}, {"quantity": "the barrier on the lowest free path found, in meV per formula unit", "methods_and_checks": ["DFT, from structures that the learned potential PET-MAD proposed. Each semilocal functional has its own relaxations, and any other method is a single point on those of r²SCAN+rVV10. A barrier is its top over the starting state, so it leaves out the larger climb from any lower structure on the way. On a free path the rows of atoms needn't reverse in step, so its barrier depends on the cell's size. The main method is r²SCAN+rVV10. The other methods have only the saddle that is highest in the main one. Barriers have no measured values. The nearest checks against measurements follow, for r²SCAN+rVV10. The steepest slope of a uniform reversal's energy against its polarisation, on the route where it's least, against the coercive fields along c of (111) HfO2 films with Ce, Y or Zr: 7.7 times as large on 5 values (mark 50%). This missed our marks. Films switch by nuclei and moving walls."], "members": [{"member": "n = 0 (Zr32O64)", "note": "Its rows are in step at its top.", "r²SCAN+rVV10": 42.2, "r²SCAN": 40.8, "PBEsol": 41.6, "LDA": 38.3, "HSE06": 40.9}, {"member": "n = 1 (Zr30ScTaO64)", "r²SCAN+rVV10": 39.2, "r²SCAN": 38.5, "PBEsol": 38.2, "LDA": 33.8, "HSE06": 38.7}, {"member": "n = 2 (Zr28Sc2Ta2O64)", "r²SCAN+rVV10": 41.6, "r²SCAN": 40.0, "PBEsol": 41.2, "LDA": 38.4, "HSE06": 40.2}, {"member": "n = 4 (Zr24Sc4Ta4O64)", "note": "Its own record lists a doubt. The free path's top lies at 1.95 eV a cell in PET-MAD and 1.27 in r²SCAN+rVV10, where an atom has moved 0.63 Å from the path. So the search is a poor guide here, and it wasn't tested that this saddle still joins the two states.", "r²SCAN+rVV10": 39.6, "r²SCAN": 41.5, "PBEsol": 38.2, "LDA": 39.1}]}, {"quantity": "the polarisation that reverses by the tetragonal structure, in μC/cm²", "methods_and_checks": ["DFT, from structures that the learned potential PET-MAD proposed. Each semilocal functional has its own relaxations, and any other method is a single point on those of r²SCAN+rVV10. The nearest checks against measurements follow, for r²SCAN+rVV10. The polarisation by the tetragonal route, against spontaneous ones inferred from Y-doped HfO2 films: 12% off on 3 values (mark 20%). This met our marks. That polarisation, against √3 times the remanent one of (111) HfO2 films with Ce, Y or Zr: 2.1 times as large on 5 values (mark 20%); the changes are 46% off; 2 of 2 go the right way. This missed our marks. A remanent value counts only the part of a film that is polar and switches."], "members": [{"member": "n = 0 (Zr32O64)", "r²SCAN+rVV10": 53.7, "r²SCAN": 51.7, "PBEsol": 54.5, "LDA": 56.4}, {"member": "n = 1 (Zr30ScTaO64)", "r²SCAN+rVV10": 53.7, "r²SCAN": 51.6, "PBEsol": 54.5, "LDA": 56.5}, {"member": "n = 2 (Zr28Sc2Ta2O64)", "r²SCAN+rVV10": 53.9, "r²SCAN": 51.8, "PBEsol": 54.7, "LDA": 56.9}, {"member": "n = 4 (Zr24Sc4Ta4O64)", "r²SCAN+rVV10": 54.1, "r²SCAN": 51.8, "PBEsol": 54.9, "LDA": 57.3}], "agreement": {"margin": 0.3, "all methods": {"on_each_member's_sign": {"agree": 4, "disagree": 0}, "on_each_pair's_order": {"agree": 0, "disagree": 0, "too_close_to_tell": 6}}, "r²SCAN against r²SCAN+rVV10": {"on_each_member's_sign": {"agree": 4, "disagree": 0}, "on_each_pair's_order": {"agree": 0, "disagree": 0, "too_close_to_tell": 6}, "mean_difference": -2.13, "mean_absolute_difference_as_percent_of_the_mean_size": 3.9, "mean_absolute_difference_in_changes_between_members_as_percent_of_their_mean_size": null}, "PBEsol against r²SCAN+rVV10": {"on_each_member's_sign": {"agree": 4, "disagree": 0}, "on_each_pair's_order": {"agree": 2, "disagree": 0, "too_close_to_tell": 4}, "mean_difference": 0.8, "mean_absolute_difference_as_percent_of_the_mean_size": 1.5, "mean_absolute_difference_in_changes_between_members_as_percent_of_their_mean_size": null}, "LDA against r²SCAN+rVV10": {"on_each_member's_sign": {"agree": 4, "disagree": 0}, "on_each_pair's_order": {"agree": 2, "disagree": 0, "too_close_to_tell": 4}, "mean_difference": 2.92, "mean_absolute_difference_as_percent_of_the_mean_size": 5.4, "mean_absolute_difference_in_changes_between_members_as_percent_of_their_mean_size": null}}}, {"quantity": "the polarisation that reverses across the cation planes, in μC/cm²", "methods_and_checks": ["DFT, from structures that the learned potential PET-MAD proposed. Each semilocal functional has its own relaxations, and any other method is a single point on those of r²SCAN+rVV10. The nearest checks against measurements follow, for r²SCAN+rVV10. The polarisation by the tetragonal route, against spontaneous ones inferred from Y-doped HfO2 films: 12% off on 3 values (mark 20%). This met our marks. That polarisation, against √3 times the remanent one of (111) HfO2 films with Ce, Y or Zr: 2.1 times as large on 5 values (mark 20%); the changes are 46% off; 2 of 2 go the right way. This missed our marks. A remanent value counts only the part of a film that is polar and switches."], "members": [{"member": "n = 0 (Zr32O64)", "r²SCAN+rVV10": 66.5, "r²SCAN": 67.8, "PBEsol": 66.2, "LDA": 66.1}, {"member": "n = 1 (Zr30ScTaO64)", "r²SCAN+rVV10": 66.9, "r²SCAN": 68.3, "PBEsol": 66.6, "LDA": 66.4}, {"member": "n = 2 (Zr28Sc2Ta2O64)", "r²SCAN+rVV10": 67.0, "r²SCAN": 68.5, "PBEsol": 66.8, "LDA": 66.5}, {"member": "n = 4 (Zr24Sc4Ta4O64)", "r²SCAN+rVV10": 67.4, "r²SCAN": 68.9, "PBEsol": 67.0, "LDA": 66.6}], "agreement": {"margin": 0.3, "all methods": {"on_each_member's_sign": {"agree": 4, "disagree": 0}, "on_each_pair's_order": {"agree": 2, "disagree": 0, "too_close_to_tell": 4}}, "r²SCAN against r²SCAN+rVV10": {"on_each_member's_sign": {"agree": 4, "disagree": 0}, "on_each_pair's_order": {"agree": 5, "disagree": 0, "too_close_to_tell": 1}, "mean_difference": 1.42, "mean_absolute_difference_as_percent_of_the_mean_size": 2.1, "mean_absolute_difference_in_changes_between_members_as_percent_of_their_mean_size": 25.0}, "PBEsol against r²SCAN+rVV10": {"on_each_member's_sign": {"agree": 4, "disagree": 0}, "on_each_pair's_order": {"agree": 4, "disagree": 0, "too_close_to_tell": 2}, "mean_difference": -0.3, "mean_absolute_difference_as_percent_of_the_mean_size": 0.4, "mean_absolute_difference_in_changes_between_members_as_percent_of_their_mean_size": 21.4}, "LDA against r²SCAN+rVV10": {"on_each_member's_sign": {"agree": 4, "disagree": 0}, "on_each_pair's_order": {"agree": 2, "disagree": 0, "too_close_to_tell": 4}, "mean_difference": -0.55, "mean_absolute_difference_as_percent_of_the_mean_size": 0.8, "mean_absolute_difference_in_changes_between_members_as_percent_of_their_mean_size": 42.9}}}]}